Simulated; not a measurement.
{"material": "amorphous Y₂O₃ on InGaP₂", "family": "amorphous insulators on silicon, germanium and other cubic channels", "design": {"channel": "InGaP2", "host": "Y", "guest": null, "share": 0.3, "nitrogen": 0}, "what": "one periodic stack of amorphous Y₂O₃ and InGaP₂(001), with two interfaces", "formula": "Ga24In24Y50O87P40", "method": "A stack is periodic, with two abrupt interfaces on InGaP₂(001), and has no native oxide, interlayer, hydrogen or fixed charge. Both of the channel's faces end in Ga and In. The insulator has just enough extra anions to take the electrons of the faces' cut bonds. The channel is an unstrained, ordered cell of eight atoms, and not a random alloy. The insulator was melted and quenched between the faces by the learned potential PET-MAD, with every mass set to 25 u, under restraints that keep the channel whole, its back bonds free of anions, the anions apart and the film unpolarised. Then r²SCAN relaxed it for up to about eight steps at one k-point, with the channel's inner planes held, and lined up the two sides by the potentials at their atoms. The insulator's edges are medians over 6 cells of the glass alone, which PET-MAD quenched and r²SCAN relaxed. They are from PBE0 with 1/ε∞ of exact exchange, in one snapshot of PET-MAD's zero-point and 300 K vibrations. The channel's edges are HSE06's at r²SCAN's lattice, with the valence edge raised as spin–orbit coupling raises r²SCAN's. The code is our DFT code, but for the channel's lattice and spin–orbit shift and the glass's ε∞, which are VASP's.", "check_against_measurements": {"summary": "This method failed its check, against internal photoemission from one group on 12 channels and photoemission from seven groups on silicon. Between channels, a change in the insulator's conduction edge over the channel's valence edge was 0.68 eV off (root mean square), where 0.5 was allowed and predicting no change gives 0.70. A change of insulator was 0.69 eV off for electrons, against 0.64, and 0.87 for holes, against 0.92. Without silica, both were about twice as far off as predicting no change. Against internal photoemission, the conduction edges of insulators other than silica lay 0.5 eV too low on silicon, on average, and 0.5 eV too high on germanium. Barriers for holes were 0.7 eV too high on average, and Al₂O₃'s and HfO₂'s on silicon 0.9 to 2.3 eV too high. Nine of the alloy channels weren't compared, SiGe among them. The channel's gap, which the barrier for electrons subtracts, is unchecked, as are the density, the permittivity and the bonds.", "properties": {}}, "caveats": ["The potential feels no long-range field, and it sets where the ions near the interface end up, and so the interface's dipole. Melting eight pairs again in r²SCAN moved their mean barriers by up to 0.7 eV, and the standard errors leave that out.", "A stack has a gap if r²SCAN gives it over 0.3 eV at its one k-point. The others are averaged in, and the mean is unsound if they are the majority.", "By our own rule, a cell is partly crystallised if its cations' strongest Bragg peak is over half a perfect crystal's. Glassy ones have 0.15 to 0.4 of it, and some lie between.", "The hybrid's gaps of these glasses can miss those of real films by about 2 eV either way. Silica's is 9.9 eV against a measured 8.9 (Afanas'ev and Stesmans, 2000)."], "this_stack": {"electron_barrier_ev": 1.824, "hole_barrier_ev": 1.899, "r2scan_gap_at_one_k_point_ev": 2.076}, "mean_of_all_stacks": {"electron_barrier_ev": 1.653, "hole_barrier_ev": 2.069, "percent_with_a_gap": 100.0}, "partly_crystallised": false, "strongest_bragg_peak_of_the_cations": 0.256, "mean_atom_of_the_channel_faces": {"bonds_to_insulator_anions": 2.0, "bonds_to_insulator_cations": 0.0, "bonds_along_the_face": 0.0, "share_with_under_four_bonds": 0.0}, "largest_force_left_ev_angstrom": 0.506, "quench_ps": 13.8, "structure_from_learned_potential": {"lattice_angstrom": [[11.355, 0.0, 0.0], [0.0, 11.355, 0.0], [0.0, 0.0, 32.914]], "sites_fractional": [["Ga", 0.0333, 0.0122, 0.4302], ["In", 0.2358, 0.2633, 0.4342], ["Ga", 0.9877, 0.5136, 0.4271], ["In", 0.2936, 0.7654, 0.4403], ["Ga", 0.4945, 0.0068, 0.4249], ["In", 0.7847, 0.2854, 0.4284], ["Ga", 0.5141, 0.5045, 0.4274], ["In", 0.7043, 0.7349, 0.432], ["P", 0.109, 0.3856, 0.3868], ["P", 0.3786, 0.144, 0.3895], ["P", 0.1327, 0.8662, 0.3928], ["P", 0.3892, 0.6279, 0.3885], ["P", 0.6223, 0.3738, 0.3866], ["P", 0.8929, 0.1259, 0.3895], ["P", 0.6084, 0.8784, 0.3849], ["P", 0.8718, 0.6423, 0.3886], ["Ga", 0.0023, 0.253, 0.3445], ["In", 0.2519, 0.0022, 0.3465], ["Ga", 0.0033, 0.7547, 0.3466], ["In", 0.2516, 0.5039, 0.3452], ["Ga", 0.5007, 0.252, 0.3445], ["In", 0.7537, 0.0032, 0.3455], ["Ga", 0.4983, 0.7497, 0.3433], ["In", 0.7539, 0.5055, 0.3438], ["P", 0.1144, 0.125, 0.3019], ["P", 0.3856, 0.375, 0.3019], ["P", 0.1144, 0.625, 0.3019], ["P", 0.3856, 0.875, 0.3019], ["P", 0.6144, 0.125, 0.3019], ["P", 0.8856, 0.375, 0.3019], ["P", 0.6144, 0.625, 0.3019], ["P", 0.8856, 0.875, 0.3019], ["Ga", 0.0, 0.0, 0.2587], ["In", 0.25, 0.25, 0.2587], ["Ga", 0.0, 0.5, 0.2587], ["In", 0.25, 0.75, 0.2587], ["Ga", 0.5, 0.0, 0.2587], ["In", 0.75, 0.25, 0.2587], ["Ga", 0.5, 0.5, 0.2587], ["In", 0.75, 0.75, 0.2587], ["P", 0.1144, 0.375, 0.2156], ["P", 0.3856, 0.125, 0.2156], ["P", 0.1144, 0.875, 0.2156], ["P", 0.3856, 0.625, 0.2156], ["P", 0.6144, 0.375, 0.2156], ["P", 0.8856, 0.125, 0.2156], ["P", 0.6144, 0.875, 0.2156], ["P", 0.8856, 0.625, 0.2156], ["Ga", 0.0, 0.25, 0.1725], ["In", 0.25, 0.0, 0.1725], ["Ga", 0.0, 0.75, 0.1725], ["In", 0.25, 0.5, 0.1725], ["Ga", 0.5, 0.25, 0.1725], ["In", 0.75, 0.0, 0.1725], ["Ga", 0.5, 0.75, 0.1725], ["In", 0.75, 0.5, 0.1725], ["P", 0.1144, 0.125, 0.1294], ["P", 0.3856, 0.375, 0.1294], ["P", 0.1144, 0.625, 0.1294], ["P", 0.3856, 0.875, 0.1294], ["P", 0.6144, 0.125, 0.1294], ["P", 0.8856, 0.375, 0.1294], ["P", 0.6144, 0.625, 0.1294], ["P", 0.8856, 0.875, 0.1294], ["Ga", 0.9966, 0.0048, 0.0867], ["In", 0.2571, 0.2439, 0.0841], ["Ga", 0.9998, 0.4964, 0.0839], ["In", 0.2523, 0.7438, 0.0869], ["Ga", 0.5033, 0.0023, 0.087], ["In", 0.7536, 0.2507, 0.0826], ["Ga", 0.5006, 0.4997, 0.087], ["In", 0.7538, 0.7457, 0.0863], ["P", 0.118, 0.3649, 0.039], ["P", 0.4058, 0.1268, 0.0394], ["P", 0.1197, 0.8815, 0.0486], ["P", 0.3793, 0.6113, 0.0426], ["P", 0.6253, 0.3971, 0.0413], ["P", 0.8844, 0.1166, 0.0364], ["P", 0.6126, 0.8743, 0.0459], ["P", 0.8861, 0.6236, 0.0391], ["Ga", 0.0369, 0.2125, 0.9963], ["In", 0.2743, 0.9767, 0.0049], ["Ga", 0.9993, 0.7712, 0.006], ["In", 0.274, 0.4635, 0.9956], ["Ga", 0.5199, 0.2724, 0.9979], ["In", 0.7579, 0.9635, 0.9963], ["Ga", 0.4839, 0.757, 0.0063], ["In", 0.7115, 0.5592, 0.9923], ["Y", 0.6787, 0.8751, 0.8141], ["O", 0.9894, 0.2679, 0.9451], ["O", 0.8325, 0.9768, 0.7116], ["Y", 0.3751, 0.3781, 0.9014], ["O", 0.9495, 0.6771, 0.6687], ["O", 0.65, 0.9789, 0.541], ["O", 0.4612, 0.2293, 0.7152], ["Y", 0.7758, 0.0358, 0.4934], ["O", 0.5625, 0.7357, 0.6858], ["Y", 0.376, 0.3704, 0.7454], ["O", 0.577, 0.081, 0.4662], ["Y", 0.5836, 0.3053, 0.8366], ["Y", 0.9593, 0.7649, 0.499], ["O", 0.3772, 0.061, 0.6284], ["O", 0.0533, 0.0739, 0.6995], ["O", 0.0892, 0.6921, 0.5468], ["Y", 0.3026, 0.1691, 0.5828], ["O", 0.3292, 0.5024, 0.6887], ["O", 0.2488, 0.9269, 0.9037], ["Y", 0.9582, 0.6509, 0.5969], ["O", 0.62, 0.4283, 0.5401], ["Y", 0.642, 0.4022, 0.6103], ["Y", 0.8151, 0.4499, 0.5224], ["O", 0.8422, 0.4862, 0.6026], ["O", 0.7402, 0.4219, 0.8126], ["O", 0.0017, 0.4067, 0.5376], ["Y", 0.6821, 0.5772, 0.7772], ["O", 0.0425, 0.4464, 0.712], ["Y", 0.7926, 0.5566, 0.867], ["Y", 0.9947, 0.9003, 0.6763], ["O", 0.1067, 0.5318, 0.621], ["O", 0.2005, 0.2985, 0.6333], ["O", 0.2147, 0.2704, 0.7507], ["O", 0.5079, 0.5498, 0.6233], ["O", 0.5734, 0.9636, 0.7678], ["O", 0.3148, 0.5266, 0.5573], ["Y", 0.0355, 0.3528, 0.6022], ["Y", 0.1405, 0.6049, 0.8237], ["Y", 0.4402, 0.6108, 0.8374], ["Y", 0.5489, 0.2709, 0.4993], ["Y", 0.8885, 0.1147, 0.8575], ["O", 0.292, 0.9474, 0.5481], ["O", 0.6872, 0.2154, 0.6251], ["O", 0.897, 0.2396, 0.7375], ["O", 0.3358, 0.9566, 0.7204], ["Y", 0.1002, 0.2622, 0.6962], ["O", 0.2867, 0.5057, 0.8548], ["Y", 0.5231, 0.5555, 0.6922], ["Y", 0.6576, 0.8884, 0.7128], ["O", 0.0193, 0.1659, 0.8141], ["Y", 0.248, 0.7175, 0.9258], ["O", 0.9, 0.3976, 0.8817], ["O", 0.1912, 0.3475, 0.4869], ["O", 0.985, 0.002, 0.8976], ["O", 0.4303, 0.1624, 0.5326], ["O", 0.154, 0.1049, 0.9787], ["Y", 0.8248, 0.1553, 0.6775], ["Y", 0.9635, 0.8114, 0.9125], ["Y", 0.5249, 0.7405, 0.6196], ["O", 0.661, 0.9465, 0.9435], ["O", 0.1262, 0.6519, 0.7584], ["O", 0.9597, 0.9477, 0.4737], ["O", 0.6354, 0.2195, 0.9621], ["Y", 0.143, 0.6008, 0.6907], ["O", 0.7607, 0.8303, 0.4812], ["Y", 0.715, 0.0159, 0.6039], ["O", 0.4051, 0.3534, 0.9689], ["Y", 0.0072, 0.005, 0.5766], ["O", 0.2282, 0.5047, 0.936], ["O", 0.3631, 0.8312, 0.9774], ["O", 0.3032, 0.6738, 0.4945], ["Y", 0.4709, 0.567, 0.5193], ["O", 0.452, 0.417, 0.4699], ["Y", 0.9325, 0.7055, 0.7588], ["O", 0.0253, 0.8788, 0.7592], ["O", 0.4675, 0.2174, 0.8832], ["Y", 0.2772, 0.9161, 0.6571], ["Y", 0.0859, 0.4051, 0.8941], ["Y", 0.6113, 0.784, 0.9115], ["O", 0.3079, 0.7511, 0.8117], ["O", 0.5919, 0.6861, 0.9708], ["O", 0.8359, 0.6343, 0.5306], ["O", 0.3392, 0.7686, 0.6212], ["O", 0.8994, 0.8521, 0.557], ["O", 0.8373, 0.5343, 0.7412], ["Y", 0.2663, 0.7661, 0.5604], ["Y", 0.8697, 0.482, 0.6781], ["O", 0.089, 0.4083, 0.8228], ["Y", 0.1626, 0.5238, 0.5127], ["O", 0.4242, 0.7308, 0.8897], ["O", 0.6753, 0.4484, 0.6755], ["O", 0.1654, 0.7964, 0.694], ["O", 0.503, 0.5244, 0.7614], ["Y", 0.2027, 0.2293, 0.8152], ["O", 0.6324, 0.0247, 0.6658], ["O", 0.7421, 0.7653, 0.7611], ["O", 0.5564, 0.9364, 0.8655], ["O", 0.6923, 0.8248, 0.608], ["O", 0.1128, 0.1801, 0.5647], ["O", 0.2036, 0.2547, 0.8852], ["O", 0.1137, 0.1352, 0.4535], ["O", 0.1105, 0.9081, 0.6212], ["O", 0.8905, 0.0304, 0.6289], ["O", 0.9246, 0.6062, 0.8158], ["Y", 0.4591, 0.9772, 0.5179], ["O", 0.7506, 0.4966, 0.9352], ["O", 0.7242, 0.2007, 0.8799], ["O", 0.0885, 0.7398, 0.9611], ["O", 0.8899, 0.4135, 0.457], ["O", 0.5115, 0.7405, 0.5483], ["O", 0.1016, 0.7002, 0.88], ["O", 0.8874, 0.8509, 0.9753], ["O", 0.5273, 0.4562, 0.8678], ["Y", 0.3614, 0.9011, 0.8524], ["Y", 0.7989, 0.3155, 0.932], ["Y", 0.5873, 0.098, 0.9112], ["Y", 0.7087, 0.7816, 0.5438], ["Y", 0.9476, 0.0551, 0.7612], ["Y", 0.1499, 0.0836, 0.9144], ["O", 0.425, 0.2647, 0.7986], ["O", 0.632, 0.6767, 0.8331], ["Y", 0.9288, 0.3964, 0.7808], ["Y", 0.5085, 0.1724, 0.6558], ["O", 0.5983, 0.6097, 0.4607], ["O", 0.4009, 0.9083, 0.457], ["Y", 0.3228, 0.457, 0.6208], ["O", 0.0548, 0.6126, 0.4646], ["O", 0.4468, 0.3093, 0.6112], ["O", 0.7944, 0.7419, 0.8915], ["O", 0.9377, 0.2982, 0.6547], ["O", 0.7403, 0.2504, 0.4885], ["Y", 0.037, 0.2319, 0.5074], ["O", 0.8935, 0.1175, 0.5359], ["Y", 0.2139, 0.8441, 0.7575], ["O", 0.8214, 0.0013, 0.8134], ["O", 0.2868, 0.0302, 0.807], ["Y", 0.4207, 0.0806, 0.7599]]}, "structure_after_r2scan": {"lattice_angstrom": [[11.355, 0.0, 0.0], [0.0, 11.355, 0.0], [0.0, 0.0, 32.914]], "sites_fractional": [["Ga", 0.0307, 0.0047, 0.4311], ["In", 0.2334, 0.2525, 0.4349], ["Ga", 0.9931, 0.512, 0.4259], ["In", 0.302, 0.7622, 0.442], ["Ga", 0.4963, 0.0005, 0.4285], ["In", 0.7879, 0.2794, 0.4278], ["Ga", 0.5164, 0.4985, 0.4278], ["In", 0.708, 0.7303, 0.4361], ["P", 0.1124, 0.3801, 0.3869], ["P", 0.3832, 0.1394, 0.3911], ["P", 0.137, 0.8627, 0.3935], ["P", 0.3922, 0.6252, 0.389], ["P", 0.625, 0.3702, 0.3863], ["P", 0.8952, 0.1221, 0.3889], ["P", 0.6103, 0.8733, 0.3872], ["P", 0.8741, 0.6436, 0.3896], ["Ga", 0.0021, 0.2516, 0.3444], ["In", 0.2527, 0.0016, 0.3473], ["Ga", 0.0049, 0.7556, 0.3471], ["In", 0.2522, 0.5035, 0.3455], ["Ga", 0.5009, 0.2507, 0.3447], ["In", 0.7517, 0.0007, 0.3462], ["Ga", 0.4995, 0.7497, 0.344], ["In", 0.755, 0.5067, 0.3445], ["P", 0.1144, 0.125, 0.3019], ["P", 0.3856, 0.375, 0.3019], ["P", 0.1144, 0.625, 0.3019], ["P", 0.3856, 0.875, 0.3019], ["P", 0.6144, 0.125, 0.3019], ["P", 0.8856, 0.375, 0.3019], ["P", 0.6144, 0.625, 0.3019], ["P", 0.8856, 0.875, 0.3019], ["Ga", 0.0, 0.0, 0.2587], ["In", 0.25, 0.25, 0.2587], ["Ga", 0.0, 0.5, 0.2587], ["In", 0.25, 0.75, 0.2587], ["Ga", 0.5, 0.0, 0.2587], ["In", 0.75, 0.25, 0.2587], ["Ga", 0.5, 0.5, 0.2587], ["In", 0.75, 0.75, 0.2587], ["P", 0.1144, 0.375, 0.2156], ["P", 0.3856, 0.125, 0.2156], ["P", 0.1144, 0.875, 0.2156], ["P", 0.3856, 0.625, 0.2156], ["P", 0.6144, 0.375, 0.2156], ["P", 0.8856, 0.125, 0.2156], ["P", 0.6144, 0.875, 0.2156], ["P", 0.8856, 0.625, 0.2156], ["Ga", 0.0, 0.25, 0.1725], ["In", 0.25, 0.0, 0.1725], ["Ga", 0.0, 0.75, 0.1725], ["In", 0.25, 0.5, 0.1725], ["Ga", 0.5, 0.25, 0.1725], ["In", 0.75, 0.0, 0.1725], ["Ga", 0.5, 0.75, 0.1725], ["In", 0.75, 0.5, 0.1725], ["P", 0.1144, 0.125, 0.1294], ["P", 0.3856, 0.375, 0.1294], ["P", 0.1144, 0.625, 0.1294], ["P", 0.3856, 0.875, 0.1294], ["P", 0.6144, 0.125, 0.1294], ["P", 0.8856, 0.375, 0.1294], ["P", 0.6144, 0.625, 0.1294], ["P", 0.8856, 0.875, 0.1294], ["Ga", 0.9963, 0.0026, 0.0875], ["In", 0.2554, 0.245, 0.0843], ["Ga", 0.9993, 0.4965, 0.0838], ["In", 0.2522, 0.7437, 0.0874], ["Ga", 0.5029, 0.0022, 0.0873], ["In", 0.7521, 0.2518, 0.0831], ["Ga", 0.5021, 0.4991, 0.0871], ["In", 0.7538, 0.7463, 0.086], ["P", 0.1137, 0.3635, 0.0391], ["P", 0.4063, 0.1286, 0.0406], ["P", 0.1185, 0.8796, 0.0488], ["P", 0.3805, 0.612, 0.0435], ["P", 0.6272, 0.3999, 0.0411], ["P", 0.879, 0.1104, 0.0394], ["P", 0.612, 0.875, 0.0458], ["P", 0.8856, 0.6249, 0.0385], ["Ga", 0.0298, 0.2019, 0.0003], ["In", 0.272, 0.9812, 0.007], ["Ga", 0.9954, 0.7749, 0.0051], ["In", 0.2757, 0.4615, 0.9983], ["Ga", 0.5203, 0.2724, 0.9988], ["In", 0.7499, 0.9686, 0.9946], ["Ga", 0.4867, 0.7562, 0.0067], ["In", 0.7111, 0.5644, 0.9911], ["Y", 0.6601, 0.9037, 0.8155], ["O", 0.975, 0.2351, 0.9489], ["O", 0.7943, 0.0056, 0.7049], ["Y", 0.367, 0.3826, 0.903], ["O", 0.9508, 0.7077, 0.681], ["O", 0.6561, 0.9716, 0.5483], ["O", 0.466, 0.2361, 0.7174], ["Y", 0.7734, 0.0276, 0.4949], ["O", 0.5884, 0.7152, 0.6925], ["Y", 0.3782, 0.3799, 0.7473], ["O", 0.5782, 0.077, 0.47], ["Y", 0.5774, 0.327, 0.8384], ["Y", 0.9696, 0.7518, 0.4998], ["O", 0.3232, 0.0867, 0.6331], ["O", 0.0201, 0.1153, 0.6983], ["O", 0.1042, 0.6812, 0.5471], ["Y", 0.2979, 0.2046, 0.5853], ["O", 0.3315, 0.5113, 0.6969], ["O", 0.2226, 0.9271, 0.9065], ["Y", 0.9957, 0.7089, 0.606], ["O", 0.6253, 0.4162, 0.5428], ["Y", 0.6162, 0.3764, 0.6112], ["Y", 0.8172, 0.4454, 0.5158], ["O", 0.8941, 0.5434, 0.6088], ["O", 0.7405, 0.4447, 0.8209], ["O", 0.0007, 0.4048, 0.5367], ["Y", 0.6806, 0.6051, 0.7882], ["O", 0.0297, 0.4656, 0.7169], ["Y", 0.8384, 0.5608, 0.8714], ["Y", 0.9863, 0.9302, 0.6795], ["O", 0.1349, 0.5729, 0.6304], ["O", 0.1981, 0.3329, 0.632], ["O", 0.2157, 0.278, 0.7488], ["O", 0.5224, 0.542, 0.6322], ["O", 0.5543, 0.9765, 0.7678], ["O", 0.3236, 0.519, 0.5597], ["Y", 0.04, 0.4137, 0.6024], ["Y", 0.1164, 0.6166, 0.821], ["Y", 0.4175, 0.6244, 0.839], ["Y", 0.5513, 0.263, 0.4993], ["Y", 0.8851, 0.1425, 0.8573], ["O", 0.317, 0.9184, 0.5555], ["O", 0.664, 0.1858, 0.6329], ["O", 0.8598, 0.2628, 0.7383], ["O", 0.3271, 0.9799, 0.7187], ["Y", 0.1056, 0.2871, 0.6929], ["O", 0.261, 0.5187, 0.8569], ["Y", 0.569, 0.5336, 0.6985], ["Y", 0.6379, 0.8922, 0.7148], ["O", 0.0076, 0.1784, 0.8092], ["Y", 0.2556, 0.7281, 0.9345], ["O", 0.9152, 0.3832, 0.8854], ["O", 0.2006, 0.3364, 0.4891], ["O", 0.9714, 0.0096, 0.894], ["O", 0.4387, 0.1634, 0.539], ["O", 0.1536, 0.1045, 0.9812], ["Y", 0.8271, 0.1948, 0.6746], ["Y", 0.952, 0.8197, 0.913], ["Y", 0.5402, 0.7388, 0.6276], ["O", 0.656, 0.9477, 0.9416], ["O", 0.1101, 0.6861, 0.7599], ["O", 0.9499, 0.9298, 0.4707], ["O", 0.637, 0.216, 0.9647], ["Y", 0.1517, 0.6222, 0.6972], ["O", 0.7371, 0.8377, 0.4844], ["Y", 0.7069, 0.9955, 0.6124], ["O", 0.4022, 0.3505, 0.9704], ["Y", 0.0073, 0.0098, 0.5776], ["O", 0.2369, 0.5195, 0.9398], ["O", 0.3609, 0.8323, 0.98], ["O", 0.3184, 0.6608, 0.4947], ["Y", 0.4845, 0.5569, 0.5197], ["O", 0.4576, 0.4101, 0.4708], ["Y", 0.9153, 0.7249, 0.7501], ["O", 0.0023, 0.9087, 0.7504], ["O", 0.4685, 0.2325, 0.8855], ["Y", 0.2815, 0.9085, 0.6537], ["Y", 0.0961, 0.4399, 0.8924], ["Y", 0.6025, 0.786, 0.9076], ["O", 0.2785, 0.7649, 0.8158], ["O", 0.587, 0.6866, 0.9688], ["O", 0.8262, 0.6297, 0.5155], ["O", 0.3469, 0.7434, 0.6264], ["O", 0.9148, 0.8381, 0.5578], ["O", 0.7921, 0.5535, 0.7362], ["Y", 0.2907, 0.738, 0.5618], ["Y", 0.8714, 0.5081, 0.6757], ["O", 0.0766, 0.4235, 0.8174], ["Y", 0.1763, 0.5178, 0.51], ["O", 0.4058, 0.7425, 0.8918], ["O", 0.7009, 0.4172, 0.6691], ["O", 0.1709, 0.8163, 0.6963], ["O", 0.5149, 0.521, 0.7672], ["Y", 0.1845, 0.2481, 0.8138], ["O", 0.5547, 0.9569, 0.6553], ["O", 0.7352, 0.7934, 0.7656], ["O", 0.5357, 0.9527, 0.8675], ["O", 0.7165, 0.8027, 0.6121], ["O", 0.1208, 0.1671, 0.5643], ["O", 0.1931, 0.2661, 0.8851], ["O", 0.1113, 0.1261, 0.4554], ["O", 0.0928, 0.8876, 0.6231], ["O", 0.8891, 0.0404, 0.6282], ["O", 0.9076, 0.6166, 0.8071], ["Y", 0.4661, 0.9771, 0.5235], ["O", 0.7632, 0.4992, 0.9361], ["O", 0.7181, 0.2155, 0.8816], ["O", 0.0815, 0.7464, 0.959], ["O", 0.8943, 0.4099, 0.4543], ["O", 0.525, 0.7182, 0.5551], ["O", 0.0313, 0.6354, 0.8827], ["O", 0.8836, 0.8578, 0.9753], ["O", 0.5039, 0.4725, 0.8685], ["Y", 0.3415, 0.9115, 0.8553], ["Y", 0.8002, 0.3147, 0.9346], ["Y", 0.5845, 0.105, 0.9108], ["Y", 0.7181, 0.7697, 0.5467], ["Y", 0.9111, 0.0819, 0.7598], ["Y", 0.1277, 0.0983, 0.9167], ["O", 0.4139, 0.2749, 0.802], ["O", 0.5962, 0.7181, 0.8358], ["Y", 0.9127, 0.4171, 0.7757], ["Y", 0.4832, 0.1488, 0.6602], ["O", 0.602, 0.5994, 0.4617], ["O", 0.403, 0.9058, 0.4618], ["Y", 0.3288, 0.486, 0.6286], ["O", 0.0679, 0.6053, 0.4637], ["O", 0.4413, 0.3101, 0.6205], ["O", 0.7885, 0.7449, 0.8918], ["O", 0.9467, 0.3296, 0.6517], ["O", 0.7436, 0.2517, 0.4884], ["Y", 0.0419, 0.2272, 0.5096], ["O", 0.9035, 0.1076, 0.5326], ["Y", 0.197, 0.8745, 0.759], ["O", 0.798, 0.0373, 0.8141], ["O", 0.2687, 0.034, 0.807], ["Y", 0.405, 0.0967, 0.7628]]}, "definitions": "The barrier for holes is the channel's valence edge less the insulator's, and that for electrons is the insulator's conduction edge less the channel's. By our own rule, the glass's valence edge passes over one filled level for every 20 anions, which in oxides usually puts it 0.2 to 0.7 eV under the highest, and with nitrogen can put it further. Its conduction edge passes over up to as many empty levels that are spread over fewer than ten atoms.", "run_times": ["r²SCAN and HSE06 on the channel's crystal in our DFT code (8 atoms): 85 s on 16 vCPUs (Intel Xeon).", "melt, quench and vibrations of the glass with PET-MAD, 6 runs (100 atoms): 794 to 1,457 s each on 4 vCPUs (AMD EPYC, Intel Xeon).", "r²SCAN relaxation of the glass in our DFT code, 6 runs (100 atoms): 71 to 793 s each on 16 vCPUs (AMD EPYC, Intel Xeon).", "levels of the glass in our DFT code, once with HSE06 and twice with dielectric-dependent PBE0, 6 runs (100 atoms): 268 to 374 s each on 16 vCPUs (AMD EPYC, Intel Xeon).", "melt and quench of the insulator on the channel with PET-MAD, 10 runs (225 atoms): 661 to 2,100 s each on 16 vCPUs (AMD EPYC, Intel Xeon).", "r²SCAN relaxation of the stack in our DFT code, 10 runs (225 atoms): 204 to 579 s each on 16 vCPUs (AMD EPYC, Intel Xeon)."]}